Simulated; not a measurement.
{"formula": "RuTe2", "space_group": "Pa-3", "property": "point defect", "of": {"defect": "As on Te's site"}, "method": {"name": "HSE06 supercell at one k-point, with the atoms held where r²SCAN left them after a search in PBEsol, and corrected for its size", "program": "VASP 6.6.1, with our DFT code for the band gap and the permittivities, our DFT code for the step to the valence-band top, and pydefect 0.10.1 for the correction", "known_error": "Only two deep acceptors' levels were checked, which were 0.06 and 0.13 eV deeper than measured. Any check of this hybrid's levels against measurement, here or in the notes, used r²SCAN's step from the supercell's highest filled level to the valence-band top. None was repeated with the hybrid's own step, which is used here. That step is calculated in our DFT code, and is taken to be the same in VASP."}, "notes": ["Only the nearest neighbours are listed, so longer bonds may be left out.", "The remaining notes are on the crystal's structure and ground state.", "A real form can lie above another if it is made at high pressure or temperature. DFT can also misrank two forms, as r²SCAN puts rutile above anatase, and hcp Co above bcc."], "caution": "Some of these results are doubtful; see the notes after them.", "structure": {"cell": {"a": 6.442}, "sites": [["Ru", "4a", 0, 0, 0], ["Te", "8c", 0.3734, 0.3734, 0.3734]], "relaxed_in": "r²SCAN", "starting_structure": "a measured one from the Crystallography Open Database"}, "values": {"host_band_gap_eV": 0.74, "stable_charges": [1, -1], "further_charges_may_be_stable": true, "transition_levels": [{"charges": "+1/-1", "above_valence_band_eV": null, "below_conduction_band_eV": null}]}, "ground_state": {"method": "r²SCAN", "program": "our DFT code", "energy_above_hull_meV_per_atom": 11, "magnetic_order": "none"}, "notes_on_the_results": {"notes": ["Charges from +1 to −1 were calculated, in a supercell of 48 atoms whose images lie 11.2 Å apart. There, at one mean-value k-point, away from Γ, VASP relaxed nine defect structures with PBEsol, and then, with r²SCAN, the best at each charge that the defect held. A relaxation stops, often at its first step in the second functional, once it is predicted to gain under 4 meV more in the first or 8 meV in the second, and that gain is counted. One that runs out of steps may have up to 50 meV left. The size correction (after Kumagai and Oba) uses a static permittivity of 23, from our DFT code's perturbation theory with r²SCAN. That functional gives this crystal a direct gap of only 0.51 eV, so the permittivity is a rough one, from a coarse k-mesh that avoids the points of high symmetry.", "VASP then ran HSE06 on three of the defect's structures and on the perfect cell, with the atoms held. Those are the states that were stable in r²SCAN or might become so, and the hybrid hasn't tested any other charge. The valence-band top is the perfect cell's highest level, moved by HSE06's own step from its k-point to the true top, and the gap of 0.7 eV is HSE06's by our DFT code. These values leave out spin–orbit coupling, which narrows the ground state's gap by 0.02 eV. The step from the perfect cell's highest filled level to the valence-band top is 0.19 eV, by two HSE06 runs in our DFT code on r²SCAN's structures: the perfect supercell at its one k-point, and the crystal's own cell on a k-mesh. Having only one k-point shifts that level, usually downwards through the exact exchange, and counting the step from it cancels that error.", "As the Fermi level rises through the gap, the defect's charge goes from +1 to −1. A charge between +1 and −1 may be stable too.", "At a charge of −1, it has 3 Ru at 2.62 Å and 1 Te at 2.69 Å, where Te had 3 Ru at 2.67 Å and 1 Te at 2.82 Å. At a charge of +1, it has 2 Ru at 2.42 Å and 1 Te at 2.71 Å, where Te had 3 Ru at 2.67 Å and 1 Te at 2.82 Å (of which 1 Ru is now 3.16 Å away), and lies 0.4 Å off the site.", "With two or more holes, this defect may have a lower structure than the search found, since the atoms around it can then bond or move in more ways than were tried. So the values that this is likeliest to change aren't given, and the others are for the structures that were found.", "The remaining notes are on the crystal's structure and ground state.", "The crystal lies 11 meV per atom above another structure of this formula, a measured one (COD 1528256) in space group Pnnm.", "In r²SCAN, a gap as narrow as this crystal's is often half the real one, or less."]}, "run_times": {"this_property": ["Our DFT code, r²SCAN single point (12 atoms, 32 k-points): 6 s on 4 vCPUs (AMD EPYC).", "Our DFT code, HSE06 single point with band energies (12 atoms, 54 k-points, bands at 2 k-points): 60 s on 16 vCPUs (AMD EPYC).", "Our DFT code, HSE06 single point (12 atoms, 54 k-points): 33 s on 16 vCPUs (AMD EPYC).", "Our DFT code, r²SCAN single point with band energies (12 atoms, 5×5×5 k-mesh, bands at 4 k-points): 8 s on 4 vCPUs (AMD EPYC).", "Our DFT code, r²SCAN DFPT permittivity and Born charges with their ground state (12 atoms, 32 k-points): 7.3 min on 4 vCPUs (AMD EPYC).", "Our DFT code, r²SCAN DFPT Γ-point phonons with their ground state (12 atoms, 32 k-points): 5.4 min on 16 vCPUs (AMD EPYC).", "pydefect, finite-size charge corrections, 10 runs: 2 to 3 s each on 4 vCPUs (AMD EPYC), summing to 25 s.", "Our DFT code, HSE06 single point of the perfect supercell for the step to the valence-band top (48 atoms, 1 k-point): 27 s on 16 vCPUs (Intel Xeon).", "Our DFT code, HSE06 single point with band edges for the step to the valence-band top (12 atoms, 64 k-points): 35 s on 16 vCPUs (Intel Xeon).", "Its runs, timed or not, include those on the perfect crystal, and the semilocal search for the defect's structures."]}}